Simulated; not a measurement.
{"step": "SiHF3* → SiF3* + H*", "face": "Mo(321)", "about": "Part of a network of reactions for the thermal atomic layer deposition of Mo on itself. The slab was cut from the crystal at rev-vdW-DF2's lattice (a = 3.149 Å), and is 8.2 Å thick, with its lowest 45% of atoms held. It has narrow (110) terraces, between close-packed steps. In rev-vdW-DF2's tests of this slab with Cl, CO and an adatom, a finer k-mesh than the energies' moved an energy of adsorption by up to 0.02 eV (0.9%), a wider cell (where the site was the same) by 0.010 eV (0.5%), and more held layers by 0.007 eV (0.4%), where the percentages are of those energies' mean size.", "method": "Plane-wave PAW DFT in our DFT code. rev-vdW-DF2 made the structures and vibrations, from starts that learned potentials proposed, and r²SCAN+rVV10, optB88-vdW and RPBE are single points on those structures. optB88-vdW is close kin to rev-vdW-DF2, so their agreement shows little, and RPBE has no dispersion, so it binds large fragments too weakly. A star marks what is adsorbed. Each fragment is alone in its cell on a clean face, where a film that grows is crowded and rough. Energies are electronic, with no zero-point energy unless they say so. The slab is Mo66, with its lowest 30 atoms held, in a cell of 1.11 nm² by 27.5 Å, with a dipole correction. Its k-mesh is 2×2 shifted for structures and 3×3 for energies, which are extrapolated from a Gaussian smearing of 0.2 eV. Each energy had a search for lower electronic states. rev-vdW-DF2's also tested for a magnet, and the other methods have spin only where it found one. Wavenumbers are with the slab held still, so by the reduced mass the stretch of a bond to one of its atoms is too low, by up to about half where that atom is much the lighter. Reactants and products are each at their lowest found, and apart, from runs that aren't among those timed here. For a metal complex that any cycle doses, a whole silane, H2, O2, O3 and N2O, that is only among the forms in which it lands from the gas. Free molecules and solids were relaxed in rev-vdW-DF2 too, in cells and meshes of their own, and each method has one cutoff for them and the slab. Atoms count as bonded within 1.22 times the sum of their covalent radii plus 0.1 Å, and hollows of different stacking aren't told apart.", "search": "The learned potential PET-MAD began 18 scans and 40 guesses with the bonds half made, and refined the lowest, which it also tried at 24 other places. Another learned potential climbed from 32 copies of the lowest tops. DFT tried 4 of the lowest paths, and a lower one may exist. Moves between sites and conformers are taken to be faster than the step. One calculator jumped between all these structures, which is the likely cause of any warning on its trajectory's energy.", "known_errors": ["Against 15 barriers of small molecules on Ru, Rh, Ir and NiAl, derived from measurements (three are those of functionals that match molecular beams, one of them RPBE), the mean absolute error was 0.41 eV (46% of the mean size) in rev-vdW-DF2, 0.50 (55%) in r²SCAN+rVV10, 0.35 (39%) in optB88-vdW and 0.16 (18%) in RPBE. On average rev-vdW-DF2 put the 7 from the gas 0.56 eV (77%) too low, the 5 splittings on the surface 0.29 eV (31%) too low and the 3 recombinations 0.28 eV (22%) too high. In rev-vdW-DF2, 29 differences between them of over 0.2 eV (0.87 on average) were 58% off, and 86% had the right sign. So rev-vdW-DF2 missed our pass mark (0.2 eV and 25%, with differences under 50% off and 85% right in sign). RPBE met it. Trends between faces are barely tested. No measured case had a halogen, a precursor or a large ligand, or was on Mo or a silicide.", "A random 162 steps were searched again on PET-MAD alone, about three times as hard and from another seed. In rev-vdW-DF2 its top was over 0.1 eV lower (about 14% of a typical barrier) in 24, and that much higher in 11. Only 10 of the lower ones were converged saddles that lead to the products, and those were at most 0.5 eV lower.", "As a test of the program alone, VASP made r²SCAN+rVV10 single points on the same structures for 1099 steps of smaller fragments without spin. Its barriers differed from our DFT code's by a mean 0.004 eV (0.6% of their mean size), and by at most 0.03."], "outcome": "On the lowest proposed path DFT couldn't converge this step's saddle, so the barrier is only an estimate, which may be too high or too low. The top is no stationary point: DFT relaxed it with its reacting coordinates held where PET-MAD's path was highest, and with springs on any other bond within the adsorbate that was about to part. Its distances from the slab were held too, as a first relaxation slid away from that point or was otherwise unsound. ", "reaction_energy_eV": {"rev-vdW-DF2": -1.81, "r²SCAN+rVV10": -2.0, "optB88-vdW": -1.69, "RPBE": -1.52, "range": "0.48 eV, 27% of their mean size (0.31 eV without RPBE)", "signs": "agree"}, "in_rev-vdW-DF2": {"apart": {"SiHF3*": "no bond to the slab", "SiF3*": "F to 1 Mo (×2); Si to 5 Mo", "H*": "H to 2 Mo"}, "at_the_top": {"bonds_to_the_slab_Å": {"F4–Mo(s)": [2.39], "F5–Mo(s)": [2.45]}, "own_bonds_Å": {"F1–Si2": 1.59, "Si2–H3": 1.5, "Si2–F4": 1.64, "Si2–F5": 1.63}, "bader_charge_e": -0.29, "bader_charges_e": {"F1": -0.84, "Si2": 2.98, "H3": -0.66, "F4": -0.88, "F5": -0.88}, "work_function_eV": {"clean": 4.45, "with_it": 4.52}, "d_band_centre_of_the_bonded_atoms_when_clean_eV": -0.15, "largest_move_of_a_slab_atom_Å": 0.11, "wavenumbers_cm-1": "97i 31 42 83 104 119 242 298 347 544 594 712 785 880 1834", "structure_Å": "F1 0.00 0.00 3.52; Si2 -0.43 -0.45 2.06; H3 0.40 0.38 1.13; F4 -0.16 -2.07 2.09; F5 -2.06 -0.35 2.12; Mo(s) -0.69 -3.21 0.06; Mo(s) -2.77 -1.33 -0.01"}}, "notes": ["SiHF3* is taken as it lands from the gas, with no full bond from its Si to the slab. A form with one may be much lower, and may be the one in which it lands on another face.", "In RPBE the reactant lies above the free molecule at this structure, so that method's rates here mean little."], "doubts": ["Some of these results are doubtful; see the notes after them."], "notes_on_the_results": {"doubts": ["On PET-MAD the molecule broke as it landed in 51 of 112 tries, so it probably also has a faster way to split than this one."]}, "run_times": ["a search for a fragment's poses with the learned potential PET-MAD (71 atoms): 682 s on 16 vCPUs (Intel Xeon).", "a search for a step's saddles with the learned potential PET-MAD (71 atoms): 1,052 s on 16 vCPUs (Intel Xeon).", "rev-vdW-DF2 search for a saddle and its ends in our DFT code, with the learned potential PET-MAD choosing the steps, 3 runs (71 atoms): 169 to 4,280 s each on 16 vCPUs (AMD EPYC, Intel Xeon).", "rev-vdW-DF2 relaxation of a slab in our DFT code (66 atoms): 29 s on 16 vCPUs (AMD EPYC).", "rev-vdW-DF2 single point on a slab in our DFT code, with a search for lower electronic states, 3 runs (66 to 71 atoms): 27 to 701 s each on 16 vCPUs (AMD EPYC).", "r²SCAN+rVV10 single point on a slab in our DFT code, with a search for lower electronic states, 2 runs (66 to 71 atoms): 185 to 554 s each on 16 vCPUs (AMD EPYC, Intel Xeon).", "optB88-vdW single point on a slab in our DFT code, with a search for lower electronic states, 2 runs (66 to 71 atoms): 40 to 177 s each on 16 vCPUs (AMD EPYC, Intel Xeon).", "RPBE single point on a slab in our DFT code, with a search for lower electronic states, 2 runs (66 to 71 atoms): 35 to 101 s each on 16 vCPUs (AMD EPYC, Intel Xeon).", "searches for saddles and their ends with a learned potential, and not DFT (71 atoms): 38 s on one shared H100.", "rev-vdW-DF2 relaxation of a held top in our DFT code, with the learned potential PET-MAD choosing the steps, 2 runs (71 atoms): 202 to 337 s each on 16 vCPUs (Intel Xeon).", "rev-vdW-DF2 force constants of an adsorbate by finite differences in our DFT code (71 atoms): 455 s on 16 vCPUs (AMD EPYC)."]}